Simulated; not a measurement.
{"formula": "Rh2AsO6", "space_group": "P4_2/mnm", "property": "band gap", "method": {"name": "HSE06, without phonons or spin–orbit coupling", "program": "The DFT code, with its own PAW data", "known_error": "We have no test on such magnets, and in our tests on 44 magnetic insulators of 3d metals HSE06 missed the measured gap by 0.7 eV on average."}, "notes": ["In our tests on eight semiconductors of Ru or Ir, HSE06's gaps were 0.3 eV wider than measured on average, and r²SCAN's were the nearer in six.", "An atomic sphere holds only a third to three quarters of a 4d or 5d ion's spin.", "The remaining notes are on the crystal's structure and ground state.", "Without a U, r²SCAN can turn an insulating oxide or halide with moments into a metal.", "r²SCAN can give a metal moments that are too large, or that the real one lacks, and can choose the wrong order."], "caution": "Some of these results are doubtful; see the notes after them.", "structure": {"cell": {"a": 4.465, "c": 9.041}, "sites": [["Rh", "4e", 0, 0, 0.3328], ["As", "2a", 0, 0, 0], ["O", "4f", 0.2932, 0.2932, 0], ["O", "8j", 0.3115, 0.3115, 0.3416]], "relaxed_in": "r²SCAN", "starting_structure": "a calculated one from the Alexandria database"}, "values": {"band_gap_eV": 0.55, "gap_type": null, "least_direct_gap_eV": null, "sizes_of_the_largest_moments_within_atomic_spheres_μB": {"Rh": 0.46}}, "ground_state": {"method": "r²SCAN", "program": "dft", "energy_above_hull_meV_per_atom": 0, "band_gap_eV": 0.0, "magnetic_order": "ferromagnetic"}, "notes_on_the_results": {"notes": ["By itself the majority spin has a gap of 1.82 eV, and the minority spin one of 0.55.", "The band edges were sought over the whole zone, but the least direct gap wasn't.", "HSE06's state is the lowest that the DFT code found in a search among other orbitals, spin states and valences, in the ground state's cell and magnetic order.", "It lies 2.8 meV per atom below the state that HSE06 reaches without a search, which over the whole zone has no gap, or one under 0.05 eV.", "Atoms of Rh whose moments are alike in size in r²SCAN, at about 0.24 μB, have from 0.13 to 0.46 μB in it.", "Its electrons have less symmetry than the structure, which wasn't relaxed in that state.", "A distortion would probably widen the gap.", "The search can miss a lower state, and doesn't try orders of the charges or orbitals that need a larger cell.", "The gap is from a k-mesh of 72 points, and changes by under 1% on one of 192.", "HSE06 can hold up moments and open a false gap in a compound of a 4d or 5d metal that is really a metal, as many ruthenates and molybdates are.", "The structure was relaxed as a metal's, since r²SCAN leaves it no gap."]}, "run_times": {"this_property": ["HSE06 single point (18 atoms, 72 k-points, spin-polarised): 1.7 min on 16 vCPUs (Intel Xeon).", "HSE06 search for a lower state of the electrons (18 atoms, 72 k-points, spin-polarised): 12 min on 16 vCPUs (Intel Xeon).", "HSE06 single point with a search for the band edges (18 atoms, 72 k-points, spin-polarised): 76 s on 16 vCPUs (Intel Xeon).", "HSE06 single point with a search for the band edges, on a denser k-mesh (18 atoms, 192 k-points, spin-polarised): 4.7 min on 16 vCPUs (Intel Xeon).", "HSE06 single point, repeated for the band edges of the state without a search (18 atoms, 72 k-points, spin-polarised): 25 s on 16 vCPUs (Intel Xeon).", "HSE06 single point for the band edges of the state without a search (18 atoms, 72 k-points, spin-polarised): 30 s on 16 vCPUs (Intel Xeon).", "Together these used 5.4 vCPU-hours."]}}